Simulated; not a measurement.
{"material": "amorphous Ge₂₉Sb₁₈S₅₃", "nominal_atomic_percent": {"Ge": 29.0, "S": 53.0, "Sb": 18.0}, "how_its_cells_were_made": "A learned potential (a NEP) cooled 6 melts of about 100 atoms (starting temperature 1200 K) at 0.7 K/ps, under 0.3 GPa, and another, PET-MAD, annealed them. VASP, in r²SCAN+rVV10 without spin, then relaxed each glass's atoms and volume at 0 K. The melts were cooled under a load, which was chosen to bring six trial glasses near their measured densities. So fast a quench leaves more disorder than a real glass has, and the composition may really crystallise or unmix.", "cells": 6, "density": {"method": "The volume that VASP's r²SCAN+rVV10 gave after the learned potential's quench.", "known_error": "It was about 4% under the measured density in 32 chalcogenide glasses and films.", "g_per_cm3": 3.83}, "thermal_conductivity": {"method": "Calculated by the harmonic theory of Allen and Feldman, in r²SCAN+rVV10 without spin, by our plane-wave PAW DFT code. That relaxed each cell's atoms again at its volume, to 0.003 eV/Å, and found its force constants by perturbation theory, at 300 eV and Γ. They were interpolated to 4×4×4 wavevectors, with the long-ranged forces of the Born charges. Those forces are left out in cells 2 and 3, and the levels there are smeared by 0.05 eV. A mode's diffusivity sums its couplings to the others by the heat flux, and we gave that sum's delta function a Gaussian's standard deviation of 0.52 to 0.53 meV, which is four spacings of the lower half of the modes. The modes have Bose–Einstein statistics, and the structure is frozen at every temperature. Anharmonicity, the long free paths of sound waves, any electrons' heat and a film's interfaces are left out.", "known_error": "It usually reads low, and it failed its check on changes. For about 35 chalcogenide glasses and films at room temperature, it gave a median of about 0.75 of the measured value, and 0.6 to 1.15 for eight in ten. Most bulk selenides read about 0.7, as did Ge₂Sb₂Te₅, the best-measured film, while one laboratory's films and two Te-rich glasses mostly read high. It followed the changes among bulk Ge–Ga–Se glasses, but among like tellurides it did worse than assuming none. Other temperatures are unchecked, and many such glasses soften or crystallise below 600 K.", "numerical_tests": "In tests on about ten chalcogenide cells, another k-point moved the value at 300 K by up to 4%, and the recommended 500 eV by about 1% at most. Leaving out the Born charges' forces lowered it by 2 to 6%. VASP's force constants, with our own sum, gave 7% more in one cell. Twice the atoms moved GeSe₂'s by −1 ± 3%.", "at_300_k_w_per_m_k": 0.197, "its_standard_error_over_the_cells": 0.006, "by_cell_at_300_k_w_per_m_k": {"1": 0.213, "2": 0.175, "3": 0.194, "4": 0.209, "5": 0.192, "6": 0.201}, "thermal_diffusivity_at_300_k_mm2_per_s": 0.135, "by_temperature_w_per_m_k": {"100 K": 0.163, "150 K": 0.181, "200 K": 0.19, "250 K": 0.194, "300 K": 0.197, "400 K": 0.2, "500 K": 0.202, "600 K": 0.202}, "notes_on_the_results": {"cautions": ["Cell 2: Its response to a field was very uneven, or off by over 10% by the program's estimate, so it was run again without the field.", "Cell 3: Its response to a field was very uneven, or off by over 10% by the program's estimate, so it was run again without the field."]}}, "minimum_thermal_conductivity": {"method": "Cahill and Pohl's formula, for comparison, with the speeds of sound from Voigt's averages of VASP's r²SCAN+rVV10 elastic constants. For those a learned potential proposed how the ions follow a strain.", "known_error": "It reads high. For about 35 chalcogenides, the value at 300 K was a median 1.3 times the measured one, and 1.1 to 2.1 for eight in ten. Such cells' Young's moduli average about 14% under the measured ones, so the speeds are probably a little low.", "longitudinal_and_transverse_speeds_km_per_s": [2.96, 1.65], "at_300_k_w_per_m_k": 0.39, "at_high_temperature_w_per_m_k": 0.4}, "thermodynamics": {"method": "Our harmonic sums over the same r²SCAN+rVV10 modes of our DFT code, at constant volume.", "known_error": "They weren't checked against measurements. They leave out anharmonicity, expansion, the glass transition and the configurational entropy.", "heat_capacity_j_per_g_k": {"100 K": 0.244, "150 K": 0.309, "200 K": 0.346, "250 K": 0.367, "300 K": 0.381, "400 K": 0.395, "500 K": 0.402, "600 K": 0.406}, "vibrational_entropy_at_300_k_j_per_k_and_mole_of_atoms": 34.5, "zero_point_energy_mev_per_atom": 35.2}, "vibrations": {"method": "Our sums over the same harmonic r²SCAN+rVV10 modes and Allen–Feldman diffusivities of our DFT code, with the cells pooled. A participation ratio is 1 where all atoms share a mode's energy equally.", "known_error": "They weren't checked against measurements. In four cells of various glasses, VASP's wavenumbers agreed within about 5 cm⁻¹ (root mean square). So small a cell describes the lowest band poorly, and overstates a localised mode's participation ratio.", "columns": ["per cent of the modes", "their mean diffusivity in mm²/s", "per cent of the conductivity at 300 K", "their mean participation ratio at Γ", "per cent of the infrared intensity at Γ, by the Born charges of cells 1, 4, 5 and 6"], "by_wavenumber_per_cm": {"0 to 50": [9.4, 0.399, 30.3, 0.33, 1.4], "50 to 100": [19.8, 0.213, 33.6, 0.4, 4.9], "100 to 150": [18.6, 0.127, 18.5, 0.37, 8.8], "150 to 200": [12.1, 0.064, 5.9, 0.24, 8.8], "200 to 250": [6.5, 0.035, 1.7, 0.1, 12.2], "250 to 300": [8.8, 0.051, 3.1, 0.11, 21.4], "300 to 350": [11.7, 0.051, 4.0, 0.13, 20.3], "350 to 400": [10.5, 0.038, 2.5, 0.12, 17.6], "400 to 450": [2.7, 0.021, 0.3, 0.08, 4.6]}}, "dielectric_response": {"method": "Perturbation theory in r²SCAN+rVV10 by our DFT code, on one shifted k-point, with the ions' part from the harmonic modes at Γ. One soft mode can dominate that part in a cell, so these are medians over cells 1, 4, 5 and 6.", "known_error": "These weren't checked against measurements, and defect levels in a quenched cell's gap can inflate them. In 99 chalcogenide cells the electronic constant was a median 6% above that of a method in VASP, and the static one 9%. In cells 1, 4, 5 and 6, the program warned that the k-points may be too few for this response.", "electronic_dielectric_constant": 8.89, "static_dielectric_constant": 18.8, "mean_born_charges_e": {"Ge": 2.3, "S": -1.95, "Sb": 1.99}}, "run_times": ["r²SCAN+rVV10 relaxation, perturbation theory with a field and Allen–Feldman sums in our DFT code, 6 runs (100 atoms): 573 to 751 s each on 16 vCPUs (AMD EPYC).", "r²SCAN+rVV10 relaxation, perturbation theory and Allen–Feldman sums in our DFT code, 2 runs (100 atoms): 536 to 612 s each on 16 vCPUs (AMD EPYC)."]}